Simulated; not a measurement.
{"formula": "CaSi2O5", "space_group": "P-1", "property": "point defect", "of": {"defect": "Ca vacancy", "site": ["Ca", "2i", 0.318, 0.9587, 0.3202]}, "method": {"name": "HSE06 supercell at one k-point, with the atoms held where r²SCAN left them after a search in PBEsol, and corrected for its size", "program": "VASP 6.6.1, with our DFT code for the band gap and the permittivities, and pydefect 0.10.1 for the correction"}, "notes": ["Each charge's spin was chosen at a k-point that splits degenerate levels, and in PBEsol unless another came close there, so a higher one may be the true one. Only the nearest neighbours are listed, so longer bonds may be left out.", "The remaining notes are on the crystal's structure and ground state.", "The measured crystal that matches it was made under high pressure, and may be only metastable at normal pressure.", "The gap in r²SCAN is typically 20 to 30% too narrow, by our tests."], "caution": "Some of these results are doubtful; see the notes after them.", "structure": {"cell": {"a": 6.52, "b": 7.243, "c": 7.55, "alpha": 69.52, "beta": 81.62, "gamma": 84.79}, "sites": [["Ca", "2i", 0.113, 0.5291, 0.2134], ["Ca", "2i", 0.318, 0.9587, 0.3202], ["Si", "1a", 0, 0, 0], ["Si", "1h", 0.5, 0.5, 0.5], ["Si", "2i", 0.1581, 0.1841, 0.5785], ["Si", "2i", 0.3, 0.7468, 0.778], ["Si", "2i", 0.3739, 0.3015, 0.93], ["O", "2i", 0.025, 0.8477, 0.2417], ["O", "2i", 0.0696, 0.199, 0.387], ["O", "2i", 0.1204, 0.8054, 0.9339], ["O", "2i", 0.2167, 0.496, 0.9002], ["O", "2i", 0.2496, 0.3998, 0.5386], ["O", "2i", 0.2537, 0.1002, 0.9853], ["O", "2i", 0.3263, 0.9985, 0.6338], ["O", "2i", 0.3846, 0.6893, 0.5809], ["O", "2i", 0.4499, 0.6573, 0.2554], ["O", "2i", 0.4779, 0.2761, 0.1231]], "relaxed_in": "r²SCAN", "starting_structure": "a measured one from the Crystallography Open Database"}, "values": {"host_band_gap_eV": 6.94, "stable_charges": null, "transition_levels": [{"charges": "+2/+1", "above_valence_band_eV": null, "below_conduction_band_eV": null}, {"charges": "+1/0", "above_valence_band_eV": null, "below_conduction_band_eV": null}, {"charges": "0/-1", "above_valence_band_eV": 0.91, "below_conduction_band_eV": 6.03}, {"charges": "-1/-2", "above_valence_band_eV": 1.58, "below_conduction_band_eV": 5.36}]}, "ground_state": {"method": "r²SCAN", "program": "our DFT code", "energy_above_hull_meV_per_atom": 62, "magnetic_order": "none"}, "notes_on_the_results": {"notes": ["Charges from +2 to −2 were calculated, in a supercell of 128 atoms whose images lie 10.4 Å apart. There, at one mean-value k-point, away from Γ, VASP relaxed 59 defect structures with PBEsol, and then, with r²SCAN, the best at each charge that the defect held. A relaxation stops, often at its first step in the second functional, once it is predicted to gain under 4 meV more in the first or 8 meV in the second, and that gain is counted. One that runs out of steps may have up to 50 meV left. The size correction (after Kumagai and Oba) uses a static permittivity of 8.5 to 10.2 by axis. Of two sites it is on the one that is lowest at a charge of −2, by 0.10 eV in PBEsol. Its other charges were started only there, and on another site its levels may differ.", "VASP then ran HSE06 on five of the defect's structures and on the perfect cell, with the atoms held. Those are the states that were stable in r²SCAN or might become so, and the hybrid hasn't tested any other charge. The valence-band top is the perfect cell's highest level, moved by r²SCAN's step from its k-point to the true top, and the gap of 6.9 eV is HSE06's by our DFT code.", "A carrier is widely spread in the hybrid. In so small a cell its exchange with itself and the size correction then make its level too deep, so that isn't settled.", "As the Fermi level rises through the gap, the defect's charge seems to go from +2 to +1, then 0, then −1, then −2. (+2/+1) isn't settled, and came out 0.14 eV above the valence-band top and 6.80 eV below the conduction-band bottom. (+1/0) isn't settled, and came out 0.30 eV above the valence-band top and 6.63 eV below the conduction-band bottom. (0/−1) lies 0.91 eV above the valence-band top and 6.03 eV below the conduction-band bottom. (−1/−2) lies 1.58 eV above the valence-band top and 5.36 eV below the conduction-band bottom.", "Counting from the valence-band top, the study from r²SCAN's energies, in the same gap, has (+2/0) at 0.26 eV; (0/−1) at 0.64 eV; (−1/−2) at 1.69 eV.", "At a charge of −2, its 8 nearest O (at first 2.30 to 2.49 Å away) move by up to 0.3 Å outwards. At a charge of −1, with one unpaired electron and 76% of the atoms' spin on one O, its 8 nearest O (at first 2.30 to 2.49 Å away) move by up to 0.3 Å outwards and 0.1 Å inwards. At a charge of 0, one O atom nearby moves 1.1 Å, and then has 1 O at 1.51 Å and 1 Si at 1.65 Å. At a charge of +1, with one unpaired electron and 63% of the atoms' spin on two O, one O atom nearby moves 1.1 Å, and then has 1 O at 1.50 Å and 1 Si at 1.66 Å. At a charge of +2, with two unpaired electrons and 74% of the atoms' spin on two O, its 8 nearest O (at first 2.30 to 2.49 Å away) move by up to 0.6 Å outwards and 0.6 Å inwards, and two O have formed a bond of 1.38 Å.", "At a charge of +1, HSE06 leaves a force of 1.8 eV/Å, net of any in the perfect cell, on an atom, so that state might gain up to some tenths of an eV by relaxing. At a charge of +1 a carrier has a wide orbital, which in so small a cell gains up to 0.10 eV too much by exchange with itself, so it may be bound that much less.", "At a charge of +2 and +1 at least one starting structure didn't settle, or rearranged the whole cell, and is left out. At a charge of 0 or above, the vacancy's holes can bond the anions around it in many ways. So further starting structures brought those anions together, or moved one towards the empty site. The most promising new structures, if any, were also relaxed in r²SCAN, and count where it finds them clearly lower. A still lower one isn't ruled out. That near the valence-band top, and at so high a charge, (+2/+1) may not lie in the gap at all, given the error of the correction for the cell's size.", "The study in r²SCAN has these doubts, which the hybrid hasn't tested. A separate search, for the crystal's neutral vacancies, which our DFT code relaxed from a learned potential's guesses, found this defect lower, with a formation energy at the valence-band top of 4.18 eV at a charge of 0, though perhaps on another site. So a stable charge or a level may be missing or wrong here.", "HSE06 often makes so wide a gap too narrow, by a few tenths of an eV or, in the widest, by over 2 eV, so levels may lie further from one edge or both than is given, and one just inside the true gap may be missed.", "Another form of this crystal is 1 meV per atom lower, so this one may be unstable to a distortion that this supercell can't hold."], "on_the_method": {"known_error": "This sort of defect wasn't checked systematically, but donors' levels deeper than 0.1 eV were 0.3 eV from measured ones on average, and anion vacancies' 0.5 eV."}}, "run_times": {"this_property": ["Our DFT code, r²SCAN single point (32 atoms, 36 k-points): 7 s on 16 vCPUs (AMD EPYC).", "Our DFT code, HSE06 single point with band energies (32 atoms, 18 k-points, bands at 2 k-points): 1.8 min on 16 vCPUs (AMD EPYC).", "Our DFT code, r²SCAN single point with band energies (32 atoms, 60 k-points, bands at 4 k-points): 11 s on 16 vCPUs (AMD EPYC).", "Our DFT code, r²SCAN DFPT Γ-point phonons, permittivity and Born charges with their ground state (32 atoms, 36 k-points, further k-points of its own for the field's response): 86 s on 16 vCPUs (AMD EPYC).", "pydefect, finite-size charge corrections, 42 runs: 2 to 3 s each on 4 vCPUs, summing to 1.7 min.", "Its runs, timed or not, include those on the perfect crystal, and the semilocal search for the defect's structures."]}}